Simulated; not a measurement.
{"formula": "Ba6Se3SBr2", "space_group": "C2/m", "property": "relaxed structure and formation energy", "method": {"name": "r²SCAN+rVV10", "program": "dft"}, "notes": ["A learned potential took the relaxation's first steps, and DFT finished it. No distortion of lower symmetry was looked for, except any that an order of spins or orbitals brings, so the crystal may be unstable against one.", "The hull is built from a list of measured and predicted phases of these elements, in the same method. Most of those were relaxed by a learned potential and then loosely by DFT, which in a few left the potential's cell as it was.", "The states at the Fermi level are averaged over about 0.1 eV.", "A label such as Ba1 counts that element's sites, in the structure's order.", "Our list of phases has no other structure of this formula, so none was compared."], "values": {"formation_energy_eV_per_atom": -2.259, "energy_above_hull_meV_per_atom": 4, "cohesive_energy_eV_per_atom": 4.55, "band_gap_eV": 0.0, "states_at_fermi_level_per_eV_per_atom": 0.33, "unenhanced_sommerfeld_coefficient_mJ_per_K2_per_mol_of_atoms": 0.78, "density_g_per_cm3": 4.96, "volume_Å3_per_atom": 34.94, "magnetic_order": "none", "dimensions_of_bonding": 3, "is_polar": false, "nearest_neighbours_Å": {"Ba–S": 3.2, "Ba–Se": 3.2, "Ba–Br": 3.35}, "neighbours": {"Ba1": "1 S at 3.20 Å, 3 Se (2 at 3.23 and 1 at 3.34 Å) and 2 Br at 3.35 Å [BaSSe₃Br₂ octahedron, angles 87 to 95°]", "Ba2": "3 Se (2 at 3.20 and 1 at 3.30 Å), 1 S at 3.21 Å and 2 Br at 3.35 Å [BaSe₃SBr₂ octahedron, angles 87 to 94°]", "Se1": "6 Ba (4 at 3.20 and 2 at 3.34 Å)", "Se2": "6 Ba (2 at 3.20, 2 at 3.23 and 2 at 3.30 Å)", "S": "6 Ba (2 at 3.20 and 4 at 3.21 Å)", "Br": "6 Ba at 3.35 Å"}, "lowest_mixture_of_other_formulas": [{"formula": "Ba6Se5Br", "space_group": "C2/m", "share_of_atoms": 0.533, "formation_energy_eV_per_atom": -2.335, "structure_is_from": "Alexandria"}, {"formula": "Ba6SeS3Br2", "space_group": "C2/m", "share_of_atoms": 0.333, "formation_energy_eV_per_atom": -2.287, "structure_is_from": "Alexandria"}, {"formula": "BaBr2", "space_group": "Pnma", "share_of_atoms": 0.1, "formation_energy_eV_per_atom": -2.556, "structure_is_from": "the Materials Project"}, {"formula": "Ba", "share_of_atoms": 0.033}], "energy_above_that_mixture_meV_per_atom": 4}, "structure": {"cell": {"a": 8.032, "b": 13.918, "c": 7.963, "beta": 109.61}, "sites": [["Ba", "4i", 0.2676, 0, 0.7575], ["Ba", "8j", 0.2449, 0.3405, 0.7567], ["Se", "2a", 0, 0, 0], ["Se", "4g", 0, 0.3291, 0], ["S", "2d", 0, 0.5, 0.5], ["Br", "4h", 0, 0.1661, 0.5]], "relaxed_in": "r²SCAN+rVV10", "before_relaxation": {"source": "a calculated one from the Alexandria database", "space_group": "C2/m", "cell": {"a": 8.152, "b": 14.084, "c": 8.073, "beta": 109.63}, "sites": [["Ba", "4i", 0.2697, 0, 0.7583], ["Ba", "8j", 0.2448, 0.3413, 0.7587], ["Se", "2a", 0, 0, 0], ["Se", "4g", 0, 0.3292, 0], ["S", "2d", 0, 0.5, 0.5], ["Br", "4h", 0, 0.1663, 0.5]]}}, "notes_on_the_results": {"notes": ["Through its 3 Se, 1 S and 2 Br, each Ba shares edges with 12 Ba, and corners with 6 Ba (Ba–S/Se/Br–Ba 174 to 180°).", "The formation energy is relative to bcc Ba, trigonal Se, orthorhombic S₈ and solid Br₂.", "No moments survive from a start with parallel spins."], "on_the_method": {"known_error": "On compounds with a large volume per atom in our tests, it missed measured formation enthalpies by 0.06 eV per atom and volumes by 1.7% on average. Its competing phases and elements may have used any of our builds. Put on one zero, their energies agreed within 0.13 meV per atom in nine of ten, but about one magnetic run in fifty ended in another state."}}, "run_times": {"relaxation_and_ground_state": ["The learned potential PET-MAD, first guess at the structure, which DFT may not use (12 atoms): 14 s on 4 vCPUs (AMD EPYC).", "r²SCAN+rVV10 single point (12 atoms, 3×3×3 k-mesh, spin-polarised): 16 s on 4 vCPUs (AMD EPYC).", "r²SCAN+rVV10 single point, 3 runs (12 atoms): from 8 s (100 k-points, spin-polarised, light settings) to 10 s (252 k-points) on 16 vCPUs (AMD EPYC), summing to 26 s.", "r²SCAN+rVV10 relaxation (12 atoms, 96 k-points, 5 steps): 13 s on 16 vCPUs (AMD EPYC).", "r²SCAN+rVV10 single point with band energies (12 atoms, 5×5×5 k-mesh, bands at 193 k-points): 11 s on 16 vCPUs (AMD EPYC).", "Together these used 15 vCPU-minutes."]}}